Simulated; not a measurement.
{"series": "on bare Pt(111): first TiL₄ dissociates at its bond to L; and in this step the fragment gives L to the face", "what_changes": "the ligand L", "about": "These values are gathered from the members' own records, and the series may have further members that aren't given here. A pair of members is compared in the methods that have both. The methods disagree on it if two put it in opposite orders, each by more than any stated margin, and it's otherwise too close to tell if one is within that margin. Signs are counted likewise. A percentage is null where the mean size is within the margin. Agreement between methods doesn't show that they're right.", "quantities": [{"quantity": "the largest rise on the whole way from the reactants to the products, any desorption included, in eV", "methods_and_checks": ["Plane-wave PAW DFT on slabs in the DFT code, with no zero-point terms. A learned potential proposed the structures, r²SCAN+rVV10 converged them, and any other method is a single point on those. This sort of step hasn't been checked against measurements. Where 17 of our saddles' energies from the gas were set against experiments, mostly for small molecules on silicon and metals, r²SCAN+rVV10 was off by 0.38 eV on average (70% of their mean size), and too low in 16. On the same structures the error was 0.30 eV (55%) in rev-vdW-DF2, 0.28 eV (51%) in RPBE. RPBE has no dispersion term, so can put a state that dispersion binds, as it does a large adsorbed molecule, far too high. The methods' agreement is therefore also counted without it."], "members": [{"member": "Cl", "note": "Its own record lists a doubt. One of its bonds parts where no saddle was located, so its value may be too low. Its saddle is very loose, or another motion's.", "r²SCAN+rVV10": 0.49, "rev-vdW-DF2": 0.52, "RPBE": 0.64}, {"member": "NMe₂", "note": "Its own record lists a doubt. Its saddle is very loose, or another motion's.", "r²SCAN+rVV10": 1.05, "rev-vdW-DF2": 1.01, "RPBE": 0.79}], "agreement": {"margin": 0.03, "all methods but RPBE": {"on_each_member's_sign": {"agree": 2, "disagree": 0}, "on_each_pair's_order": {"agree": 1, "disagree": 0}}, "all methods": {"on_each_member's_sign": {"agree": 2, "disagree": 0}, "on_each_pair's_order": {"agree": 1, "disagree": 0}}, "rev-vdW-DF2 against r²SCAN+rVV10": {"on_each_member's_sign": {"agree": 2, "disagree": 0}, "on_each_pair's_order": {"agree": 1, "disagree": 0}, "mean_difference": -0.005, "mean_absolute_difference_as_percent_of_the_mean_size": 4.5, "mean_absolute_difference_in_changes_between_members_as_percent_of_their_mean_size": 12.5}, "RPBE against r²SCAN+rVV10": {"on_each_member's_sign": {"agree": 2, "disagree": 0}, "on_each_pair's_order": {"agree": 1, "disagree": 0}, "mean_difference": -0.055, "mean_absolute_difference_as_percent_of_the_mean_size": 26.6, "mean_absolute_difference_in_changes_between_members_as_percent_of_their_mean_size": 73.2}}}, {"quantity": "the reaction energy, in eV", "methods_and_checks": ["Plane-wave PAW DFT on slabs in the DFT code, with no zero-point terms. A learned potential proposed the structures, r²SCAN+rVV10 converged them, and any other method is a single point on those. This sort of step hasn't been checked against measurements. Where 17 of our saddles' energies from the gas were set against experiments, mostly for small molecules on silicon and metals, r²SCAN+rVV10 was off by 0.38 eV on average (70% of their mean size), and too low in 16. On the same structures the error was 0.30 eV (55%) in rev-vdW-DF2, 0.28 eV (51%) in RPBE. RPBE has no dispersion term, so can put a state that dispersion binds, as it does a large adsorbed molecule, far too high. The methods' agreement is therefore also counted without it."], "members": [{"member": "Cl", "note": "Its own record lists a doubt.", "r²SCAN+rVV10": 0.25, "rev-vdW-DF2": 0.36, "RPBE": 0.48}, {"member": "NMe₂", "note": "Its own record lists a doubt.", "r²SCAN+rVV10": 0.57, "rev-vdW-DF2": 0.55, "RPBE": 0.43}], "agreement": {"margin": 0.03, "all methods but RPBE": {"on_each_member's_sign": {"agree": 2, "disagree": 0}, "on_each_pair's_order": {"agree": 1, "disagree": 0}}, "all methods": {"on_each_member's_sign": {"agree": 2, "disagree": 0}, "on_each_pair's_order": {"agree": 0, "disagree": 1}}, "rev-vdW-DF2 against r²SCAN+rVV10": {"on_each_member's_sign": {"agree": 2, "disagree": 0}, "on_each_pair's_order": {"agree": 1, "disagree": 0}, "mean_difference": 0.045, "mean_absolute_difference_as_percent_of_the_mean_size": 15.9, "mean_absolute_difference_in_changes_between_members_as_percent_of_their_mean_size": 40.6}, "RPBE against r²SCAN+rVV10": {"on_each_member's_sign": {"agree": 2, "disagree": 0}, "on_each_pair's_order": {"agree": 0, "disagree": 1}, "mean_difference": 0.045, "mean_absolute_difference_as_percent_of_the_mean_size": 45.1, "mean_absolute_difference_in_changes_between_members_as_percent_of_their_mean_size": 115.6}}}]}